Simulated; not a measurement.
{"formula": "ScPd2In2", "space_group": "P-3m1", "property": "electric field gradients and quadrupole couplings", "method": {"name": "r²SCAN", "program": "our DFT code", "known_error": "In our tests on 74 crystals, 83 quadrupole couplings of various elements lay typically 10% from the measured ones, and within 25% four times in five, though small ones can be far off."}, "notes": ["The gradients are for atoms at rest. Vzz is the tensor's principal value of largest size. A coupling is the size of eQVzz/h, for the isotope's tabulated quadrupole moment Q (Stone, IAEA, INDC(NDS)-0833, 2021).", "Spin–orbit coupling is left out, which can move the gradients at and beside In. In our tests it moved some heavy elements' by next to nothing, and Bi's in Bi₂Se₃ by over half.", "The gradient at Pd is what is left of large parts that cancel. In our repeats of gradients over 0.3 × 10²¹ V/m² that passed our other checks, our DFT code's and VASP's sizes differed by over a quarter at 3 of 36 sites of Pd and 12 of 55 of Pt."], "caution": "Some of these results are doubtful; see the notes after them.", "values": {"sites": {"Sc": {"Vzz_1e21_V_per_m2": 6.83, "asymmetry": 0.0, "isotope": "45Sc", "quadrupole_coupling_size_MHz": 36.3, "highest_NQR_line_MHz": 7.78}, "Pd": {"Vzz_1e21_V_per_m2": -2.51, "asymmetry": 0.0, "isotope": "105Pd", "quadrupole_coupling_size_MHz": 40.1, "highest_NQR_line_MHz": 12.0}, "In": {"Vzz_1e21_V_per_m2": -12.5, "asymmetry": 0.0, "Vzz_axis": "along c (towards a neighbouring Pd)", "isotope": "115In", "quadrupole_coupling_size_MHz": 233, "highest_NQR_line_MHz": 38.9}}}, "structure": {"cell": {"a": 4.581, "c": 5.477}, "sites": [["Sc", "1a", 0, 0, 0], ["Pd", "2d", "1/3", "2/3", 0.1479], ["In", "2d", "1/3", "2/3", 0.6446]], "relaxed_in": "r²SCAN", "starting_structure": "a calculated one from the Alexandria database"}, "ground_state": {"method": "r²SCAN", "program": "our DFT code", "energy_above_hull_meV_per_atom": 6, "magnetic_order": "none"}, "notes_on_the_results": {"notes": ["By Löwdin's projections, In's p orbital along the axis of Vzz holds 0.89 electrons, and the two across it 0.71 each on average. These counts move charge from anions to cations, so they compare only between sites with like neighbours, and to about 0.03 electron. In our tests an imbalance of under 0.2 electron followed the gradient poorly.", "At Sc and Pd, a coarser mesh of k-points may change the gradient by up to a quarter, or by 0.04 × 10²¹ V/m² where it is small."]}, "run_times": {"this_property": ["Our DFT code, r²SCAN single point with electric field gradients (5 atoms, 3,888 k-points): 9 s on 16 vCPUs (AMD EPYC).", "Our DFT code, r²SCAN single point with electric field gradients (5 atoms, 2,304 k-points): 17 s on 4 vCPUs (AMD EPYC).", "Our DFT code, r²SCAN single point (5 atoms, 972 k-points): 13 s on 4 vCPUs (AMD EPYC).", "Together these used 4.4 vCPU-minutes."]}}